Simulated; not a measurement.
{"defect": "La in place of Hf", "place": "0.8 Å into the amorphous HfO₂ from interface 1, amorphous InGaZn₄O₇ under amorphous HfO₂", "stack": "amorphous HfO₂ on amorphous InGaZn₄O₇", "series": ["an impurity on one Hf site of amorphous HfO₂ (at atom Hf175) in a stack of amorphous HfO₂ on amorphous InGaZn₄O₇, by its element"], "model": "The clean cell has 263 atoms and is 11.0 × 11.0 Å in the plane. It repeats 14 Å of amorphous InGaZn₄O₇ and 12 Å of amorphous HfO₂, with no vacuum. The periodic stack has 14 Å of amorphous InGaZn₄O₇ and 12 Å of amorphous HfO₂, with two abrupt interfaces and no hydrogen. Both glasses were melted and quenched together, with walls to keep their cations from mixing, on the learned potential NEP89, and then annealed on the learned potential PET-MAD, while a restraint kept the layers from polarising along the normal. This one was chosen from 10 that r²SCAN relaxed, by their energies, gaps, built-in fields and odd coordinations. r²SCAN aged it by keeping whichever of 560 local disturbances lowered it, and relaxed its atoms and its period at a fixed area. It is one model of many possible local structures.", "method": "Plane-wave PAW DFT in our DFT code, with waves that fade out about a cutoff of 510 eV and end at 561, the one k-point (¼, ¼, ¼) and 0.01 eV of Gaussian smearing. The meta-GGA r²SCAN and the screened hybrid HSE06 each relaxed all the atoms, at a fixed lattice. The learned potential PET-MAD, which knows no charge, relaxed 44 starts near this site and proposed 13 forms. Rough neutral single points, and then the relaxed states' orbitals, suggested which charges could be stable with the Fermi level between about 0.0 and 4.1 eV on HSE06's scale below. No charge past ±4 was tried, nor past ±2 in a cell that differs from the clean one only by an O atom or an added H. r²SCAN relaxed the likeliest forms, and some that were built by rule, with the charge +3, +2, +1, 0 or −1. In each charge that it held, it also relaxed any new form among the lowest two that another learned potential found from those forms and 32 or more distortions. That search had two rounds, whose starts and forms are counted together, repeats included. The second had more and other distortions, and handed up to twice as many forms to r²SCAN. HSE06 relaxed the lowest of them and further starts, with the charge +1, 0 or −1. Each charge's lowest state was then solved again, in every functional, with a free spin and a search for lower electronic states. A charge counts only if it stays at the defect. Its periodic images are removed by this study's own solution of Komsa and Pasquarello's model, with a Gaussian charge and a fitted dipole between layers of calculated permittivity, lined up at the far atoms. As a check, HSE06 relaxed each state again in a cell of twice the area, without that search. A layer's band edges are calculated apart, in the same functional on a k-mesh, and lined up by the potential at its inner atoms. They are the bulk material's, and lack a thin layer's confinement, though a monolayer's are those of the lone sheet. A crystal's have r²SCAN's shift from spin–orbit coupling, which nothing else has, and a glass's lie in the tails of its bands. No energy has vibrations or temperature.", "known_errors": "Against 10 measured levels of dangling bonds at Si and SiC under SiO₂, HSE06 was 0.58 eV off on average (28% of the gap). That failed our check, as it did no better between like cases than predicting no change. On Si its +1/0 levels were on average 0.31 eV too low (28%), and its 0/−1 levels 0.13 eV too high (12%). On SiC those of a C adatom over a second-layer C, which may not be the measured centre, were 2.01 eV too high (62%). Against 46 measured levels of main-group defects in bulk crystals, placed in the middle of such stacks' channels, HSE06 gave a value for 43, and was 0.13 eV off on average (7% of the gap). That missed our marks, but beat predicting no change between like cases. Against 24 measured levels of transition metals placed likewise, HSE06 was 0.18 eV off on average (13% of the gap). That passed our check. Against 9 measured levels in insulators, which are less surely assigned, HSE06 gave a value for 7, and was 0.54 eV off on average (8% of the insulator's calculated gap), mostly too low. That missed our marks, but beat predicting no change between like cases. Against 36 measured valence offsets at insulators, HSE06 was 0.73 eV off on average (36% of their size), mostly too low. That missed our marks, but beat predicting no change between like cases. HSE06's isotropic hyperfine couplings were a median of 22% from 9 measured ones. That missed our marks, but beat predicting no change between like cases. A 4×4 k-mesh moved r²SCAN's formation energies of seven defects by up to 0.03 eV (about 1%) in a stack on Si that is 12 Å wide, and a Si vacancy's by 0.18 eV (about 5%) in one of 11 Å. The search for forms had one round unless the method says two, and it can miss a lower one, above all in a glass. After one round, a harder search put some charge over 0.1 eV lower in r²SCAN in 18 of 70 random defects, by 0.55 eV on average (19% of those formation energies) and up to 1.3. After two, a third round did so in 8 of 50 others, by 0.47 eV on average (23% of those formation energies) and up to 1.0. A state with fewer than two unpaired electrons had our DFT code's light search for lower electronic states, and its standard one lowered none of 180 such states. In 139 defects, VASP's r²SCAN levels on the same structures differed by 0.02 eV on average (0.8% of the first layer's HSE06 gap).", "notes": ["In charge −1 the atoms ended in different forms in HSE06 and r²SCAN, so part of their difference is one of structure.", "In HSE06's charge +1 the stack's own anions have bonded to each other (O210–O213), which takes two holes. A level that makes such a bond may be the stack's own, and the search reaches it beside only some defects.", "The defect may have further levels in its own layer's wider gap, since a charge whose orbital lies in the bands of amorphous InGaZn₄O₇ can't be kept on it here.", "In HSE06 the valence band of amorphous HfO₂ reaches into the gap of amorphous InGaZn₄O₇, to 0.27 eV, so a level or a Fermi level under that lies in that band."], "conventions": "Edges, levels and orbitals count from each functional's own valence edge of amorphous InGaZn₄O₇, where that layer comes nearest to the defect. A formation energy has the Fermi level there, and exchanges atoms with double hcp La and hcp Hf. A solid element has its r²SCAN structure, a dense k-mesh, and no spin unless it's Cr, Mn, Fe, Co or Ni. A hybrid's energy for a metal is a doubtful zero, as the program often warned there of an unstable state, and its search lowered Co and Ni by 0.1 to 0.3 eV an atom. Atoms keep their numbers in the clean stack. The near atoms' places count from the defect's centre, with z across the layers. Each is at its periodic image nearest that, so a bond may cross the cell's edge. An IAO charge is an atom's charge in our DFT code's intrinsic atomic orbitals. A distortion includes any shift of whole layers against each other, which so small a cell can exaggerate.", "the_site_in_the_clean_stack_in_HSE06": {"atoms": [{"atom": "Hf175", "bonds_angstrom": ["O 1.939", "O 1.977", "O 2.015", "O 2.046", "O 2.187"], "iao_charge": 1.47}]}, "band_edges_eV": {"HSE06": {"amorphous InGaZn₄O₇": {"valence": 0.0, "conduction": 2.47}, "amorphous HfO₂": {"valence": 0.27, "conduction": 5.83}}, "HISS": {"amorphous InGaZn₄O₇": {"valence": 0.0, "conduction": 3.4}, "amorphous HfO₂": {"valence": 0.31, "conduction": 6.67}}, "TASK": {"amorphous InGaZn₄O₇": {"valence": 0.0, "conduction": 2.25}, "amorphous HfO₂": {"valence": 0.09, "conduction": 5.41}}, "r²SCAN": {"amorphous InGaZn₄O₇": {"valence": 0.0, "conduction": 1.32}, "amorphous HfO₂": {"valence": 0.13, "conduction": 4.58}}}, "lowest held charges as the Fermi level rises through the gap of amorphous InGaZn₄O₇": {"HSE06": ["+1", "−1"], "HISS": ["+1", "−1"], "TASK": ["+1", "−1"], "r²SCAN": ["+1", "−1"]}, "charge_transition_levels": [{"charges": "+1/0", "eV": {"HSE06": 2.38, "HISS": 3.01, "TASK": 1.14, "r²SCAN": 1.17}, "against amorphous InGaZn₄O₇": {"in the gap": ["HSE06", "HISS", "TASK", "r²SCAN"]}, "in_HSE06": {"both_charges_can_be_the_lowest": false, "mass_weighted_distortion_angstrom_root_u": 10.4, "note": "The two charges differ in their bonds, so the distortion and any relaxation energy include that rebonding, which may have a barrier.", "from the edges of amorphous InGaZn₄O₇, eV": {"over_valence": 2.38, "under_conduction": 0.09}, "from the edges of amorphous HfO₂, eV": {"over_valence": 2.11, "under_conduction": 3.45}, "eV in a cell of twice the area": 2.37}}, {"charges": "+1/−1", "eV": {"HSE06": 1.77, "HISS": 2.28, "TASK": 0.72, "r²SCAN": 0.81}, "against amorphous InGaZn₄O₇": {"in the gap": ["HSE06", "HISS", "TASK", "r²SCAN"]}, "in_HSE06": {"both_charges_can_be_the_lowest": true, "mass_weighted_distortion_angstrom_root_u": 10.7, "note": "The two charges differ in their bonds, so the distortion and any relaxation energy include that rebonding, which may have a barrier.", "from the edges of amorphous InGaZn₄O₇, eV": {"over_valence": 1.77, "under_conduction": 0.71}, "from the edges of amorphous HfO₂, eV": {"over_valence": 1.49, "under_conduction": 4.06}, "eV in a cell of twice the area": 1.79}}, {"charges": "0/−1", "eV": {"HSE06": 1.15, "HISS": 1.55, "TASK": 0.3, "r²SCAN": 0.44}, "against amorphous InGaZn₄O₇": {"in the gap": ["HSE06", "HISS", "TASK", "r²SCAN"]}, "in_HSE06": {"both_charges_can_be_the_lowest": false, "mass_weighted_distortion_angstrom_root_u": 14.7, "note": "The two charges differ in their bonds, so the distortion and any relaxation energy include that rebonding, which may have a barrier.", "from the edges of amorphous InGaZn₄O₇, eV": {"over_valence": 1.15, "under_conduction": 1.32}, "from the edges of amorphous HfO₂, eV": {"over_valence": 0.88, "under_conduction": 4.68}, "at the fixed atoms of charge 0": {"vertical_level_eV": 3.0, "relaxation_energy_eV": 1.85}, "eV in a cell of twice the area": 1.21}}], "U = E(q+1) + E(q−1) − 2E(q), in eV, by q": {"0": {"HSE06": -1.23, "HISS": -1.46, "TASK": -0.84, "r²SCAN": -0.73}}, "charge_states": [{"charge": "+1", "formation_energy_eV": {"HSE06": 0.84, "HISS": 0.42, "r²SCAN": 1.79}, "in_HSE06": {"net_spin_moment_mu_B": 0, "atoms": [{"atom": "La264", "bonds_angstrom": {"O236": 2.211, "O243": 2.282, "O210": 2.368, "O195": 2.385, "O220": 2.458, "O131": 2.726}, "iao_charge": 1.02}, {"atom": "Zn37", "bonds_angstrom": {"O137": 1.962, "O117": 1.995, "O220": 1.997, "O127": 2.023}, "bond_angles_degrees": [99.2, 105.0, 106.0, 108.5, 114.2, 123.3], "iao_charge": 1.48, "iao_charge_in_the_clean_stack": 1.5}, {"atom": "O210", "bonds_angstrom": {"O213": 1.46, "Hf182": 2.077, "Hf158": 2.307, "La264": 2.368}, "bond_angles_degrees": [65.9, 72.9, 96.5, 122.3, 133.7, 152.6], "iao_charge": -0.39, "iao_charge_in_the_clean_stack": -0.84}, {"atom": "Hf150", "bonds_angstrom": {"O195": 1.976, "O80": 2.029, "O191": 2.057, "O239": 2.061, "O245": 2.233, "O234": 2.507}, "iao_charge": 1.54, "iao_charge_in_the_clean_stack": 1.57}, {"atom": "O196", "bonds_angstrom": {"Hf159": 2.062, "Hf163": 2.092, "Hf158": 2.098}, "bond_angles_degrees": [108.8, 124.9, 126.0], "iao_charge": -0.76, "iao_charge_in_the_clean_stack": -0.8}], "new_bonds_angstrom": {"O131–La264": 2.73, "Hf158–O210": 2.31, "O195–La264": 2.38, "O210–O213": 1.46, "O210–La264": 2.37, "O220–La264": 2.46, "O236–La264": 2.21, "O243–La264": 2.28}, "broken_bonds_angstrom": {"Zn37–O210": 3.71, "Hf150–O196": 2.94}, "largest_move_of_a_host_atom_angstrom": {"within 5 Å": 1.3, "beyond": 0.22}, "included_correction_for_periodic_images_eV": 0.07, "near_atoms_angstrom": {"La264": [-0.07, 0.22, -0.12], "O210": [0.39, -1.35, 1.6], "O243": [2.03, 0.75, -0.82], "O195": [0.97, 1.12, 1.83], "O236": [-1.04, 2.15, -0.58], "O220": [0.06, -0.81, -2.35], "O131": [-2.58, -0.85, 0.01], "Zn36": [1.76, 0.18, -2.75], "Zn37": [0.0, -2.73, -1.82], "Hf158": [-0.13, 0.04, 3.37], "O213": [1.0, -1.74, 2.86], "O139": [-1.72, 1.15, 2.88], "O117": [0.99, -3.47, -0.26], "Zn35": [-1.2, 0.13, -3.47], "O190": [2.87, -1.55, -1.76], "Zn24": [-0.38, 3.04, -2.22], "Hf182": [0.25, -3.41, 1.73], "Hf150": [2.49, 2.38, 1.86], "O191": [2.12, 3.43, 0.13], "O127": [-1.85, -3.41, -1.37], "O245": [4.2, 1.43, 0.78], "O196": [1.23, 1.34, 4.3], "O137": [0.66, -3.71, -3.39], "O80": [1.99, 3.82, 3.19], "O239": [3.87, 1.82, 3.29], "Hf163": [3.16, 0.82, 4.91], "Hf159": [0.82, 3.25, 4.97], "O234": [4.28, 4.13, 1.79]}}, "change of HSE06's formation energy in a cell of twice the area, eV": -0.01, "higher_forms_without_the_electronic_search": {"HSE06": [{"eV_higher": 0.08, "net_spin_moment_mu_B": 0, "new_bonds_angstrom": {"O131–La264": 2.74, "Hf150–O210": 2.07, "O195–O210": 1.47, "O195–La264": 2.43, "O213–La264": 2.5, "O220–La264": 2.43, "O236–La264": 2.28, "O243–La264": 2.28}, "broken_bonds_angstrom": {"Zn37–O210": 5.43, "Hf150–O196": 3.06, "Hf182–O210": 4.25}}], "r²SCAN": [{"eV_higher": 0.03, "net_spin_moment_mu_B": 0, "new_bonds_angstrom": {"O131–La264": 2.74, "Hf150–O210": 2.08, "O195–O210": 1.5, "O195–La264": 2.44, "O213–La264": 2.52, "O220–La264": 2.45, "O236–La264": 2.3, "O243–La264": 2.29}, "broken_bonds_angstrom": {"Zn37–O210": 5.43, "Hf150–O196": 3.06, "Hf182–O210": 4.25}}, {"eV_higher": 0.16, "net_spin_moment_mu_B": 0, "new_bonds_angstrom": {"Zn50–O111": 2.14, "O117–O210": 1.46, "O131–La264": 2.72, "O195–La264": 2.34, "O210–La264": 2.63, "O213–La264": 2.68, "O220–La264": 2.58, "O236–La264": 2.33, "O243–La264": 2.3}, "broken_bonds_angstrom": {"Ga9–O241": 2.62, "Zn37–O117": 2.92, "Hf150–O196": 2.85}}]}}, {"charge": "0", "formation_energy_eV": {"HSE06": 3.22, "HISS": 3.43, "r²SCAN": 2.96}, "in_HSE06": {"net_spin_moment_mu_B": 1, "atoms": [{"atom": "La264", "bonds_angstrom": {"O243": 2.294, "O236": 2.297, "O195": 2.344, "O210": 2.349, "O220": 2.563, "O131": 2.733, "O213": 3.061}, "iao_charge": 1.06}, {"atom": "O117", "bonds_angstrom": {"Zn32": 1.988, "Zn37": 2.075, "Hf167": 2.088}, "bond_angles_degrees": [99.1, 117.3, 143.2], "iao_charge": -0.85, "iao_charge_in_the_clean_stack": -1.08}, {"atom": "O210", "bonds_angstrom": {"Hf182": 1.999, "Zn37": 2.011, "La264": 2.349}, "bond_angles_degrees": [97.9, 117.8, 138.4], "iao_charge": -0.72, "iao_charge_in_the_clean_stack": -0.84}, {"atom": "Hf182", "bonds_angstrom": {"O213": 1.955, "O210": 1.999, "O199": 2.103, "O136": 2.106, "O233": 2.11, "O192": 2.353}, "iao_charge": 1.54, "iao_charge_in_the_clean_stack": 1.56}, {"atom": "Hf150", "bonds_angstrom": {"O195": 1.969, "O191": 2.036, "O80": 2.05, "O239": 2.067, "O245": 2.216, "O234": 2.558}, "iao_charge": 1.54, "iao_charge_in_the_clean_stack": 1.57}, {"atom": "O196", "bonds_angstrom": {"Hf159": 2.053, "Hf163": 2.08, "Hf158": 2.103}, "bond_angles_degrees": [110.5, 124.5, 124.6], "iao_charge": -0.76, "iao_charge_in_the_clean_stack": -0.8}], "new_bonds_angstrom": {"O131–La264": 2.73, "O195–La264": 2.34, "O210–La264": 2.35, "O213–La264": 3.06, "O220–La264": 2.56, "O236–La264": 2.3, "O243–La264": 2.29}, "broken_bonds_angstrom": {"O117–Hf182": 3.03, "Hf150–O196": 2.92}, "largest_move_of_a_host_atom_angstrom": {"within 5 Å": 0.9, "beyond": 0.26}, "hirshfeld_spins": {"O117": 0.51, "O210": 0.38}, "hyperfine_couplings_MHz": [{"atom": "O117", "isotope": "O-17", "isotropic": -86.1, "principal_values": [-263.2, 1.8, 3.0]}, {"atom": "O210", "isotope": "O-17", "isotropic": -86.8, "principal_values": [-219.8, -20.9, -19.5]}, {"atom": "La264", "isotope": "La-139", "isotropic": 47.0, "principal_values": [28.4, 28.6, 84.0]}, {"atom": "O241", "isotope": "O-17", "isotropic": -4.0, "principal_values": [-11.1, -0.7, -0.2]}], "included_correction_for_periodic_images_eV": -0.01, "near_atoms_angstrom": {"La264": [0.0, 0.0, 0.0], "O243": [2.03, 0.71, -0.8], "O236": [-1.09, 1.94, -0.57], "O195": [0.94, 1.1, 1.84], "O210": [0.36, -2.32, 0.05], "O220": [0.09, -0.79, -2.44], "O131": [-2.59, -0.88, 0.02], "O213": [0.68, -1.49, 2.58], "Zn36": [1.78, 0.16, -2.75], "Zn37": [-0.07, -2.71, -1.88], "Hf158": [-0.15, 0.07, 3.44], "O139": [-1.74, 1.17, 2.85], "Zn24": [-0.37, 2.89, -2.14], "Zn35": [-1.19, 0.14, -3.48], "Hf182": [0.25, -3.24, 1.82], "O190": [2.93, -1.53, -1.81], "Hf150": [2.47, 2.34, 1.85], "O191": [2.13, 3.38, 0.14], "O136": [-1.82, -3.33, 1.48], "O117": [1.32, -3.92, -0.93], "O245": [4.18, 1.39, 0.81], "Zn32": [3.14, -3.16, -0.63], "O196": [1.24, 1.37, 4.32], "O199": [1.88, -4.57, 1.87], "O80": [1.96, 3.86, 3.13], "O233": [-0.76, -4.02, 3.5], "O239": [3.85, 1.84, 3.31], "O192": [-0.38, -5.32, 0.91], "Hf167": [1.54, 5.29, 0.12], "Hf163": [3.16, 0.82, 4.91], "Hf159": [0.82, 3.28, 4.96], "O234": [4.31, 4.12, 1.82]}}, "change of HSE06's formation energy in a cell of twice the area, eV": -0.02}, {"charge": "−1", "formation_energy_eV": {"HSE06": 4.37, "HISS": 4.99, "r²SCAN": 3.4}, "in_HSE06": {"net_spin_moment_mu_B": 0, "atoms": [{"atom": "La264", "bonds_angstrom": {"O210": 2.172, "O236": 2.239, "O243": 2.303, "O195": 2.393, "O220": 2.498, "O131": 2.894}, "iao_charge": 0.94}, {"atom": "Zn32", "bonds_angstrom": {"O190": 1.988, "O241": 2.007, "O117": 2.044, "O81": 2.079}, "bond_angles_degrees": [86.0, 93.0, 96.8, 112.8, 127.2, 137.7], "iao_charge": 1.5, "iao_charge_in_the_clean_stack": 1.52}, {"atom": "O92", "bonds_angstrom": {"Ga9": 1.809, "Zn53": 1.974, "In14": 2.09}, "bond_angles_degrees": [107.5, 109.6, 140.8], "iao_charge": -0.99, "iao_charge_in_the_clean_stack": -1.02}, {"atom": "Zn37", "bonds_angstrom": {"O117": 1.978, "O137": 1.994, "O127": 2.018, "O220": 2.02}, "bond_angles_degrees": [99.4, 100.7, 105.5, 110.3, 114.4, 125.4], "iao_charge": 1.48, "iao_charge_in_the_clean_stack": 1.5}, {"atom": "O210", "bonds_angstrom": {"Hf182": 2.048, "Hf158": 2.141, "La264": 2.172}, "bond_angles_degrees": [98.8, 106.7, 137.0], "iao_charge": -0.71, "iao_charge_in_the_clean_stack": -0.84}, {"atom": "Hf150", "bonds_angstrom": {"O195": 1.967, "O80": 2.033, "O191": 2.064, "O239": 2.074, "O245": 2.236, "O234": 2.489}, "iao_charge": 1.53, "iao_charge_in_the_clean_stack": 1.57}, {"atom": "O196", "bonds_angstrom": {"Hf159": 2.054, "Hf163": 2.07, "Hf158": 2.172}, "bond_angles_degrees": [109.1, 119.1, 131.5], "iao_charge": -0.76, "iao_charge_in_the_clean_stack": -0.8}], "new_bonds_angstrom": {"O131–La264": 2.89, "Hf158–O210": 2.14, "O195–La264": 2.39, "O210–La264": 2.17, "O220–La264": 2.5, "O236–La264": 2.24, "O243–La264": 2.3}, "broken_bonds_angstrom": {"Zn32–O92": 2.57, "Zn37–O210": 3.51, "Hf150–O196": 2.94}, "largest_move_of_a_host_atom_angstrom": {"within 5 Å": 1.15, "beyond": 0.26}, "included_correction_for_periodic_images_eV": -0.02, "near_atoms_angstrom": {"La264": [-0.03, 0.3, -0.2], "O210": [-0.38, -1.15, 1.38], "O195": [1.13, 1.04, 1.76], "O243": [2.1, 0.82, -0.9], "O236": [-1.04, 2.26, -0.59], "O220": [0.11, -0.79, -2.44], "O131": [-2.68, -0.86, -0.08], "Zn37": [0.05, -2.68, -1.75], "Hf158": [0.03, -0.16, 3.23], "Zn36": [1.78, 0.26, -2.79], "O139": [-1.67, 1.1, 2.86], "O117": [1.02, -3.35, -0.16], "Hf182": [0.31, -3.02, 1.87], "O190": [2.84, -1.54, -1.74], "Zn35": [-1.18, 0.18, -3.5], "O213": [1.17, -1.8, 3.19], "Zn24": [-0.4, 3.14, -2.21], "Hf150": [2.54, 2.41, 1.82], "O127": [-1.81, -3.37, -1.37], "O191": [2.12, 3.5, 0.13], "O81": [3.8, -1.61, 0.86], "Zn32": [3.02, -3.03, -0.44], "O245": [4.25, 1.47, 0.73], "O196": [1.26, 1.32, 4.24], "In14": [2.36, -2.41, -3.7], "O137": [0.65, -3.65, -3.39], "O80": [2.0, 3.82, 3.18], "O239": [3.91, 1.81, 3.25], "Hf163": [3.16, 0.79, 4.86], "Hf159": [0.83, 3.21, 4.92], "O92": [3.74, -3.69, -2.81], "O241": [3.44, -4.99, -0.48], "O234": [4.3, 4.16, 1.78], "Zn53": [5.3, -2.61, -2.27], "Ga9": [4.17, -5.45, -2.72]}}, "change of HSE06's formation energy in a cell of twice the area, eV": 0.05, "higher_forms_without_the_electronic_search": {"HSE06": [{"eV_higher": 0.06, "net_spin_moment_mu_B": 0, "new_bonds_angstrom": {"Zn28–O117": 2.21, "O131–La264": 2.76, "O195–La264": 2.37, "O210–La264": 2.27, "O220–La264": 2.57, "O236–La264": 2.3, "O243–La264": 2.3}, "broken_bonds_angstrom": {"O117–Hf182": 3.36, "Hf150–O196": 3.0}}], "r²SCAN": [{"eV_higher": 0.21, "net_spin_moment_mu_B": 0, "new_bonds_angstrom": {"O131–La264": 2.86, "O195–La264": 2.36, "O210–La264": 2.18, "O220–La264": 2.62, "O236–La264": 2.27, "O243–La264": 2.31}, "broken_bonds_angstrom": {"Hf150–O196": 3.0}}]}}], "to_add_to_HSE06's_formation_energies_eV": {"with Hf from amorphous HfO₂ that is in equilibrium with the element O": -10.39}, "charges_tried_and_not_held": {"r²SCAN": {"+3": "a hole lay in the stack's own filled states, wholly or in part", "+2": "a hole lay in the stack's own filled states, wholly or in part"}}, "agreement_of_the_functionals": {"formation_energies_of_one_sign": "3 of 3"}, "run_times": ["r²SCAN relaxation in our DFT code, 21 runs (263 atoms): 108 to 3,308 s each on 16 vCPUs (AMD EPYC, Intel Xeon, Intel Xeon 6975P-C).", "search of the defect's forms with the learned potential PET-MAD, 2 runs (263 atoms): 225 to 300 s each on 16 vCPUs (AMD EPYC).", "r²SCAN single point with a search for lower states in our DFT code, 4 runs (263 atoms): 173 to 478 s each on 32 vCPUs (AMD EPYC, AMD EPYC 9755).", "r²SCAN rough single points on the proposed forms in our DFT code, 4 runs (263 atoms): 117 to 309 s each on 16 vCPUs (AMD EPYC).", "relaxations with a learned potential, and not DFT, 6 runs (263 atoms): 6 to 23 s each on one shared H100.", "HSE06 relaxation in our DFT code, 2 runs (263 to 526 atoms): 42 to 44 s each on one H200.", "HSE06 single point with a search for lower states in our DFT code (263 atoms): 1,211 s on 32 vCPUs (AMD EPYC).", "HSE06 relaxation in our DFT code, 6 runs (263 atoms): 513 to 2,484 s each on 32 vCPUs (AMD EPYC, Intel Xeon).", "HSE06 single point with a search for lower states in our DFT code, 5 runs (263 atoms): 63 to 219 s each on one H100.", "HISS single point with a search for lower states in our DFT code, 3 runs (263 atoms): 81 to 89 s each on one H100.", "HISS single point with a search for lower states in our DFT code (263 atoms): 1,617 s on 32 vCPUs (AMD EPYC).", "TASK single point with a search for lower states in our DFT code, 3 runs (263 atoms): 19 to 23 s each on one H100.", "TASK single point with a search for lower states in our DFT code (263 atoms): 174 s on 32 vCPUs (AMD EPYC).", "r²SCAN relaxation in our DFT code (263 atoms): 27 s on one H100.", "HSE06 relaxation in our DFT code, 3 runs (526 atoms): 115 to 202 s each on one H100."]}